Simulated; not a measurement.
{"material": "amorphous SiO₂/largely crystalline HfO₂ with an oxide layer of Th", "family": "dipole layers between amorphous silica and largely crystalline hafnia", "design": {"dopant": "Th", "codopant": null, "share": 50}, "added_cations_1e14_per_cm2": {"Th": 7.26}, "method": "Learned potentials made this structure. NEP89 quenched the two films, and PET-MAD relaxed them, and then, with every mass set to 25 u, melted the middle of the stack at 5000 K, held it at 3200 K for 4.5 ps, cooled it to 1400 K in 9 ps and then to 100 K, and relaxed it. r²SCAN at 500 eV (PAW, Γ point, dipole correction) then relaxed it for up to 12 steps, towards 0.12 eV/Å. Atoms tagged 0 stayed where the potentials put them, and those tagged 2 moved as one body. The undoped stacks' and crystalline oxides' values were calculated beforehand in the DFT code, with the same PAW files. A threshold shift is the vacuum step of a blank, which is the same stack with a layer of HfO₂, less this stack's.", "check_against_measurements": "This method missed its check: for six elements, differences between mean shifts were 0.32 V off, where 0.25 was allowed and predicting no change gives 0.44. That supports a large change's direction, and not its size. The other quantities are unchecked. No measured shift was compared for Th.", "limits": "There is no silicon channel, gate metal or fixed charge, and the layer was put at the interface by hand. The potentials have no explicit long-range electrostatics. PET-MAD's energies favour large dipoles more than r²SCAN's do, so it probably exaggerates differences between layers. The slab's free faces can set its gap. The melt's height is fixed by an assumed volume for each oxide, which the added thickness mostly repeats.", "note": "This is one small glass. Its step scatters from glass to glass by 0.6 to 1.2 V, depending on the layer, so only the mean of many is a prediction. A state's shares are as the DFT code divides it among the atoms, and another division would give other shares.", "zero_of_the_shifts": "The blank only adds HfO₂ to HfO₂, which should shift nothing, yet its vacuum step lies 0.26 ± 0.05 V from that of the stack with no layer, for an unknown cause. So the zero of these shifts is unsure by about that much, and those from the blank were mostly more negative than the measured ones.", "threshold_shift_of_all_cells_V": {"mean": -0.469, "standard_error": 0.066, "cells": 127, "mean_from_the_stack_with_no_layer": -0.197}, "r2SCAN": {"vacuum_step_hafnia_less_silica_eV": -1.673, "slab_gap_eV": 4.05, "highest_filled_state_shares": {"O": 0.93, "Si": 0.0, "Hf": 0.03, "Th": 0.04}, "lowest_empty_state_shares": {"O": 0.39, "Si": 0.0, "Hf": 0.61, "Th": 0.0}, "threshold_shift_V": 0.173, "largest_force_left_eV_per_angstrom": 0.108, "dopants": {"Th": {"effective_coordination_number": 6.05, "oxygen_bond_angstrom": 2.356, "share_of_its_oxygens_on_Si": 0.47, "share_of_its_oxygens_on_Hf": 0.5}}, "Si_O_Si_bridges": 40, "oxygens_on_one_Si": 16, "O_O_bonds": 0}, "structure_from_the_learned_potentials": {"cell_angstrom": [10.5, 10.5, 30.0], "elements": "O Si O O O O Si O O O Si O O O Si O O Si O Si O Si O O O Si O Si Si O Si Si O O O O Si O O O O O Si O O O O O Si Si Si Si O O O O O O O O Si O O Si Si Si O O Si O Si O O Hf O Hf Hf Hf Hf O Hf O Hf Hf O O Hf O Hf O Hf O Hf O O Hf O O O Hf O Hf O O O O O O O O O O Hf O O O O O O O O O O O Hf Hf Hf O Hf O O Hf O O O O Hf O Hf O Hf O O O O Th O Th O O O Th Th O O O Th O Th O O Th Th O O O O O", "tags": "010100001001101001000101011101000010001111011110110101011011111010010011112211221221121212112222111112212221122121222111122212211112121112222121111111111111111111111111", "positions_angstrom": [[2.121, 7.28, 5.49], [6.694, 9.573, 9.855], [10.264, 1.556, 8.224], [6.245, 1.88, 11.988], [2.691, 8.242, 7.979], [8.355, 8.876, 7.044], [4.831, 10.38, 6.373], [0.05, 10.174, 6.264], [4.082, 2.329, 20.711], [6.27, 8.581, 8.612], [0.687, 0.964, 7.001], [1.797, 7.302, 12.744], [1.226, 1.961, 10.137], [10.127, 7.461, 5.861], [1.073, 8.149, 11.578], [0.096, 8.623, 8.276], [5.405, 4.219, 6.639], [5.48, 4.498, 10.103], [1.073, 3.748, 7.829], [0.381, 2.865, 8.984], [3.674, 9.359, 5.795], [9.557, 3.42, 11.493], [3.021, 3.514, 5.966], [8.151, 9.166, 10.458], [0.8, 4.905, 5.506], [2.408, 9.295, 15.893], [9.031, 5.932, 14.47], [5.854, 8.843, 12.586], [0.868, 6.426, 6.073], [6.639, 3.377, 9.786], [1.425, 3.586, 6.254], [3.498, 0.993, 8.596], [4.831, 1.484, 5.899], [4.603, 10.494, 7.966], [6.796, 0.701, 9.63], [6.742, 6.724, 6.882], [9.913, 8.779, 6.814], [4.023, 2.496, 8.198], [3.379, 0.679, 10.169], [2.337, 1.378, 12.458], [6.657, 5.75, 13.686], [8.66, 4.697, 12.024], [6.857, 8.356, 7.126], [4.244, 3.703, 10.753], [4.157, 5.069, 13.157], [10.079, 3.847, 9.985], [5.966, 5.565, 11.251], [1.055, 6.288, 7.692], [5.386, 5.991, 12.676], [8.146, 4.995, 13.524], [1.317, 7.613, 8.582], [8.68, 9.039, 11.995], [0.813, 2.128, 5.851], [8.866, 10.4, 12.816], [2.126, 0.716, 7.743], [2.924, 10.476, 14.907], [9.048, 1.77, 18.963], [6.137, 9.443, 6.13], [8.569, 2.158, 11.132], [1.384, 7.382, 10.166], [10.419, 8.717, 17.201], [0.059, 2.977, 12.667], [5.339, 1.92, 14.721], [5.452, 5.758, 7.253], [7.051, 2.012, 10.57], [3.242, 7.932, 6.461], [4.287, 6.706, 6.646], [5.635, 9.311, 11.06], [4.372, 2.923, 6.655], [5.309, 5.519, 8.859], [1.954, 0.778, 10.995], [7.414, 8.296, 12.82], [3.473, 2.847, 18.407], [7.247, 0.988, 17.946], [2.437, 3.602, 22.489], [4.187, 5.016, 22.975], [5.016, 10.278, 15.633], [9.575, 3.388, 20.291], [4.187, 10.263, 22.989], [5.941, 6.128, 22.695], [7.486, 5.924, 18.871], [9.436, 3.598, 22.493], [0.687, 5.013, 22.975], [2.416, 9.062, 20.412], [4.973, 1.153, 17.203], [2.437, 0.876, 22.693], [9.536, 8.825, 20.41], [4.186, 8.889, 24.46], [0.571, 1.044, 18.574], [7.683, 3.64, 24.448], [4.296, 0.992, 19.199], [0.941, 9.771, 16.442], [9.438, 2.347, 24.077], [2.436, 8.85, 22.505], [4.183, 3.644, 24.446], [0.688, 10.261, 22.989], [0.899, 2.432, 19.987], [5.938, 10.036, 18.811], [0.614, 4.784, 20.835], [0.556, 6.137, 19.177], [4.929, 7.536, 12.829], [7.689, 5.014, 22.979], [0.686, 6.448, 24.506], [9.462, 1.711, 15.188], [4.188, 1.205, 24.506], [5.934, 3.603, 22.491], [5.934, 8.851, 22.506], [7.058, 10.499, 16.076], [7.22, 2.665, 16.868], [0.688, 1.203, 24.507], [0.69, 3.642, 24.446], [9.93, 9.69, 18.467], [2.437, 7.594, 24.084], [4.164, 4.882, 20.875], [7.692, 6.447, 24.509], [9.437, 0.87, 22.698], [5.939, 0.876, 22.695], [0.937, 7.651, 20.436], [7.708, 4.399, 20.618], [9.182, 8.409, 16.277], [2.386, 0.126, 19.05], [9.438, 6.126, 22.691], [9.435, 8.847, 22.504], [4.187, 6.449, 24.504], [5.713, 3.653, 20.383], [7.686, 10.261, 22.991], [5.937, 2.351, 24.076], [0.748, 2.117, 16.999], [2.592, 3.753, 20.163], [6.222, 2.0, 19.369], [5.798, 4.669, 18.578], [2.438, 2.352, 24.075], [6.632, 6.997, 20.31], [2.436, 6.128, 22.69], [3.935, 5.379, 16.045], [2.324, 5.31, 18.82], [5.881, 8.761, 20.361], [7.687, 1.202, 24.51], [9.439, 7.594, 24.084], [0.687, 8.889, 24.46], [5.939, 7.597, 24.086], [3.578, 9.366, 17.038], [7.682, 8.888, 24.462], [4.22, 10.097, 20.892], [0.662, 4.295, 15.178], [2.249, 5.734, 14.383], [7.938, 5.547, 16.866], [7.591, 1.282, 14.056], [7.891, 3.59, 14.291], [0.81, 7.453, 17.642], [0.575, 10.134, 20.86], [9.269, 3.802, 16.324], [7.433, 7.369, 15.578], [9.13, 7.149, 19.357], [5.635, 10.066, 13.608], [6.38, 7.266, 17.738], [4.165, 7.125, 17.471], [9.984, 8.113, 11.952], [4.221, 2.639, 12.727], [1.386, 9.769, 11.256], [7.755, 9.713, 20.798], [1.092, 1.968, 14.519], [4.875, 3.374, 16.681], [2.933, 3.235, 14.512], [3.918, 7.947, 19.604], [9.62, 4.609, 18.688], [2.442, 7.718, 15.502], [5.35, 8.255, 15.594]]}, "structure_after_r2SCAN": {"cell_angstrom": [10.5, 10.5, 30.0], "elements": "O Si O O O O Si O O O Si O O O Si O O Si O Si O Si O O O Si O Si Si O Si Si O O O O Si O O O O O Si O O O O O Si Si Si Si O O O O O O O O Si O O Si Si Si O O Si O Si O O Hf O Hf Hf Hf Hf O Hf O Hf Hf O O Hf O Hf O Hf O Hf O O Hf O O O Hf O Hf O O O O O O O O O O Hf O O O O O O O O O O O Hf Hf Hf O Hf O O Hf O O O O Hf O Hf O Hf O O O O Th O Th O O O Th Th O O O Th O Th O O Th Th O O O O O", "tags": "010100001001101001000101011101000010001111011110110101011011111010010011112211221221121212112222111112212221122121222111122212211112121112222121111111111111111111111111", "positions_angstrom": [[2.121, 7.28, 5.49], [6.704, 9.632, 9.801], [10.264, 1.556, 8.224], [6.171, 1.883, 11.901], [2.691, 8.242, 7.979], [8.355, 8.876, 7.044], [4.831, 10.38, 6.373], [0.05, 10.174, 6.264], [3.838, 2.673, 20.542], [6.27, 8.581, 8.612], [0.687, 0.964, 7.001], [1.767, 7.398, 12.71], [1.226, 2.001, 10.127], [10.127, 7.461, 5.861], [1.029, 8.205, 11.539], [0.096, 8.623, 8.276], [5.405, 4.219, 6.639], [5.466, 4.495, 10.081], [1.073, 3.748, 7.829], [0.381, 2.865, 8.984], [3.674, 9.359, 5.795], [9.523, 3.536, 11.459], [3.021, 3.514, 5.966], [8.151, 9.21, 10.403], [0.8, 4.905, 5.506], [2.275, 9.406, 15.763], [8.921, 5.996, 14.426], [5.795, 8.913, 12.494], [0.868, 6.426, 6.073], [6.638, 3.406, 9.744], [1.425, 3.586, 6.254], [3.498, 0.993, 8.596], [4.831, 1.484, 5.899], [4.603, 10.494, 7.966], [6.847, 0.754, 9.558], [6.742, 6.724, 6.882], [9.913, 8.779, 6.814], [4.023, 2.496, 8.198], [3.363, 0.707, 10.176], [2.262, 1.422, 12.445], [6.556, 5.891, 13.625], [8.628, 4.846, 11.932], [6.857, 8.356, 7.126], [4.204, 3.718, 10.683], [4.061, 5.13, 13.08], [10.044, 3.872, 9.932], [5.936, 5.55, 11.239], [1.055, 6.288, 7.692], [5.281, 6.06, 12.602], [8.039, 5.123, 13.412], [1.317, 7.613, 8.582], [8.644, 9.084, 11.948], [0.813, 2.128, 5.851], [8.805, 10.438, 12.782], [2.126, 0.716, 7.743], [2.869, 10.525, 14.748], [8.815, 2.067, 18.914], [6.137, 9.443, 6.13], [8.527, 2.248, 11.186], [1.371, 7.39, 10.163], [10.204, 9.061, 16.954], [0.069, 3.149, 12.608], [5.291, 2.014, 14.564], [5.452, 5.758, 7.253], [7.045, 2.049, 10.535], [3.242, 7.932, 6.461], [4.287, 6.706, 6.646], [5.614, 9.428, 10.984], [4.372, 2.923, 6.655], [5.309, 5.519, 8.859], [1.923, 0.81, 10.985], [7.349, 8.339, 12.725], [3.264, 3.176, 18.235], [7.076, 1.245, 17.863], [2.18, 3.966, 22.298], [3.93, 5.38, 22.784], [4.874, 10.395, 15.54], [9.342, 3.729, 20.133], [3.93, 10.628, 22.798], [5.684, 6.492, 22.504], [7.275, 6.233, 18.731], [9.178, 3.963, 22.302], [0.43, 5.378, 22.784], [2.197, 9.373, 20.223], [4.684, 1.374, 17.018], [2.179, 1.24, 22.502], [9.286, 9.164, 20.212], [3.928, 9.254, 24.269], [0.342, 1.335, 18.545], [7.426, 4.005, 24.257], [4.061, 1.319, 19.025], [0.801, 10.015, 16.172], [9.18, 2.712, 23.886], [2.179, 9.214, 22.314], [3.926, 4.008, 24.255], [0.431, 10.626, 22.798], [0.676, 2.784, 19.886], [5.703, 10.36, 18.671], [0.367, 5.152, 20.661], [0.31, 6.481, 19.011], [4.846, 7.612, 12.683], [7.432, 5.378, 22.787], [0.429, 6.812, 24.315], [9.365, 1.928, 15.079], [3.93, 1.569, 24.314], [5.677, 3.968, 22.3], [5.677, 9.216, 22.314], [6.898, 10.667, 16.036], [7.082, 2.854, 16.705], [0.43, 1.568, 24.316], [0.432, 4.007, 24.255], [9.676, 10.017, 18.226], [2.18, 7.959, 23.893], [3.901, 5.232, 20.687], [7.435, 6.812, 24.318], [9.18, 1.235, 22.506], [5.682, 1.241, 22.504], [0.688, 8.005, 20.268], [7.457, 4.721, 20.432], [9.021, 8.72, 15.976], [2.166, 0.416, 18.863], [9.181, 6.49, 22.5], [9.178, 9.212, 22.313], [3.93, 6.813, 24.313], [5.449, 4.002, 20.177], [7.428, 10.626, 22.8], [5.68, 2.716, 23.885], [0.544, 2.345, 16.952], [2.358, 4.089, 19.949], [5.962, 2.36, 19.145], [5.51, 5.07, 18.418], [2.181, 2.717, 23.883], [6.435, 7.32, 20.19], [2.178, 6.492, 22.499], [3.836, 5.588, 15.922], [2.087, 5.667, 18.62], [5.638, 9.068, 20.198], [7.43, 1.567, 24.319], [9.181, 7.958, 23.893], [0.43, 9.254, 24.269], [5.682, 7.961, 23.895], [3.385, 9.493, 16.962], [7.425, 9.252, 24.271], [3.974, 10.445, 20.715], [0.574, 4.411, 15.119], [2.139, 5.841, 14.313], [7.663, 5.753, 16.727], [7.524, 1.373, 13.985], [7.736, 3.701, 14.119], [0.527, 7.793, 17.496], [0.315, 10.496, 20.643], [9.095, 4.054, 16.174], [7.25, 7.574, 15.459], [8.898, 7.466, 19.212], [5.605, 10.113, 13.547], [6.248, 7.624, 17.638], [4.008, 7.261, 17.425], [9.945, 8.151, 11.924], [4.15, 2.681, 12.65], [1.333, 9.811, 11.204], [7.519, 10.076, 20.605], [1.009, 2.088, 14.534], [4.715, 3.543, 16.435], [2.92, 3.278, 14.582], [3.705, 8.23, 19.521], [9.406, 4.927, 18.515], [2.252, 7.82, 15.453], [5.153, 8.375, 15.489]]}, "run_times": ["melt and quench of 2 cells with the learned potential PET-MAD, 64 runs (168 atoms): 2,776 to 5,001 s each on 4 vCPUs (AMD EPYC, Intel Xeon).", "r²SCAN relaxation, 127 runs (168 atoms): 162 to 802 s each on 16 vCPUs (AMD EPYC, Intel Xeon).", "HSE06 single point, 4 runs (168 atoms): 509 to 933 s each on 16 vCPUs (AMD EPYC, Intel Xeon)."]}